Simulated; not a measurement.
{"molecule": "Rh(C5Me5)(C2H4)", "what": "The cross section and rate for the ionisation of (ethylene)(pentamethylcyclopentadienyl)rhodium by electrons, with its polarisability, in the gas", "formula": "C12H19Rh", "ligands": {"C5Me5": "pentamethylcyclopentadienyl", "C2H4": "ethylene"}, "about": "Each species is calculated as one molecule in vacuum, in its lowest form found. Molecules are chosen to fill series, and some have never been made.", "series": ["The ions of Rh(C2H4)X, in the gas", "The ions of Rh(C5Me5)L (L neutral), in the gas", "The ions of Rh(C5Me5)(C2H4)ₙ, in the gas"], "method": {"structure": "The lowest form found of the neutral, a singlet, from starts that the learned potential OrbMol-v2 proposed. It was relaxed in ωB97X-D3(BJ), in PySCF.", "cross_section": "The binary-encounter-Bethe (BEB) model of Kim and Rudd (Phys. Rev. A 50, 3954), a formula with no fitted constant, on the binding and kinetic energies of Hartree–Fock orbitals from PySCF 2.15.1. Those are in def2-TZVP. The level with the largest share (86%) of the orbital that ωB97X-D3(BJ)'s ion lacks is moved to ωB97M-V's vertical ionisation energy, as is any that lies above that, and the others keep Hartree–Fock's energies, which are often too deep. The rates depend strongly on those levels, so they're rougher than the peak. It's the total over all the ions that a collision gives, but leaves out excitation followed by autoionisation. Orbitals of like energies are listed together. Atoms beyond Ne have that basis uncontracted, and SBKJC core potentials, after Huo and Kim (Chem. Phys. Lett. 319, 576). Ionisation from those cores is left out.", "on_G₀W₀'s_levels": "The same sum, on ωB97X-D3(BJ)'s orbitals in that basis, with their binding energies from PySCF's G₀W₀ (density-fitted, by analytic continuation), and with no level moved. Each estimates a band of the photoelectron spectrum, without spin–orbit coupling, though beyond about 20 eV a real band often breaks up into satellites. Levels that DFT puts deeper than 40 eV only keep DFT's energies, and are marked so. A level's make-up is Löwdin's, in the free atoms' orbitals.", "dipole_and_polarisability": "ωB97M-V without its VV10 term, in PySCF, with all electrons in x2c-TZVPPall and diffuse functions. The polarisability is the electronic part alone, from the dipole in small static fields."}, "checks_against_measurements": ["On 1 measured peak cross section of a transition metal's compound, BEB on Hartree–Fock's levels is off by 0.30 Å² (2.0%), but that is too few to judge. BEB on G₀W₀'s levels is off by 9.7%.", "The rates, and the cross sections away from the peak, aren't checked.", "On 23 measured first photoelectron bands of transition metals' compounds (mostly closed shells), G₀W₀ is off by a mean of 0.25 eV (2.6%) and at most 0.7 eV, which passes the limit of 5% that was set beforehand. Their deeper levels aren't checked.", "On 16 measured polarisabilities (of hydrides, halides, three metallocenes and OsO4), ωB97M-V is off by a mean of 0.31 Å³ (3.6%), which passes the limit of 6% that was set beforehand, as do its trends. It had no case like this one, so this counts as unchecked."], "vertical_ionisation_energy_eV": {"ωB97M-V": 6.32, "PBE0-D3(BJ)": 6.18, "r²SCAN-D4": 6.09, "B2GP-PLYP-D3(BJ)": 6.28}, "Hartree–Fock_orbitals_[binding_eV,kinetic_eV,electrons]": [[6.7, 39.4, 2, "moved to the ionisation energy"], [8.8, 37.4, 2], [9.9, 67.4, 2], [10.2, 68.5, 2], [10.5, 45.2, 2], [10.6, 51.4, 2], [10.9, 60.1, 2], [12.9, 35.1, 4], [13.0, 38.0, 2], [13.1, 31.4, 2], [13.9, 39.0, 2], [14.3, 29.0, 2], [14.4, 37.9, 2], [14.9, 27.3, 8], [15.3, 32.4, 2], [15.7, 26.1, 4], [16.0, 30.3, 4], [16.4, 26.2, 2], [16.7, 23.4, 2], [17.2, 33.3, 2], [19.0, 34.6, 4], [21.1, 33.6, 2], [22.8, 40.1, 2], [23.3, 40.4, 2], [26.2, 35.7, 6], [27.0, 38.2, 2], [28.4, 37.5, 4], [32.1, 38.0, 2], [63.5, 64.8, 6], [100.9, 43.2, 2], [305.5, 435.9, 24]], "BEB_cross_section_Å²": {"8 eV": 0.576, "10 eV": 1.42, "12 eV": 2.92, "15 eV": 5.86, "20 eV": 13.1, "30 eV": 23.9, "50 eV": 33.0, "70 eV": 35.0, "100 eV": 34.1, "200 eV": 27.2, "500 eV": 16.0, "1000 eV": 9.74}, "its_peak": {"eV": 74, "Å²": 35.0}, "BEB_rate_coefficient_for_Maxwellian_electrons_m³_per_s": {"kT = 2 eV": {"value": 2e-15, "with_the_methods'_highest_and_lowest_ionisation_energies": [2e-15, 2.2e-15]}, "kT = 3 eV": {"value": 1e-14, "with_the_methods'_highest_and_lowest_ionisation_energies": [1e-14, 1.1e-14]}, "kT = 5 eV": {"value": 5.3e-14, "with_the_methods'_highest_and_lowest_ionisation_energies": [5.3e-14, 5.5e-14]}, "kT = 10 eV": {"value": 2.5e-13, "with_the_methods'_highest_and_lowest_ionisation_energies": [2.5e-13, 2.5e-13]}}, "on_G₀W₀'s_levels": {"G₀W₀_levels_[binding_eV,kinetic_eV,electrons,make-up]": [[6.3, 45.3, 2, "66% C 2p, 25% Rh 4d"], [7.4, 64.2, 2, "76% Rh 4d"], [7.8, 65.7, 2, "78% Rh 4d"], [8.1, 67.0, 2, "81% Rh 4d"], [8.6, 42.0, 2, "69% C 2p, 21% Rh 4d"], [9.4, 50.8, 2, "46% Rh 4d, 45% C 2p"], [9.9, 41.9, 2, "70% C 2p, 22% Rh 4d"], [11.8, 31.5, 4, "66% C 2p, 30% H 1s"], [11.8, 37.7, 4, "74% C 2p, 22% H 1s"], [12.6, 39.7, 2, "81% C 2p"], [13.0, 38.9, 2, "81% C 2p"], [13.4, 29.8, 2, "60% C 2p, 38% H 1s"], [13.8, 32.9, 2, "63% C 2p, 25% H 1s"], [14.0, 27.9, 8, "62% C 2p, 35% H 1s"], [14.5, 27.1, 4, "64% C 2p, 29% H 1s"], [14.7, 31.4, 4, "66% C 2p, 24% H 1s"], [15.0, 24.9, 4, "71% C 2p, 22% H 1s"], [15.5, 33.1, 2, "69% C 2p"], [16.9, 34.6, 4, "69% C 2p"], [18.4, 34.5, 2, "36% C 2s, 35% H 1s"], [20.1, 41.4, 4, "40% C 2s, 34% C 2p"], [22.9, 36.7, 6, "49% C 2s, 27% H 1s"], [22.9, 39.1, 2, "62% C 2s, 22% H 1s"], [24.3, 38.3, 4, "60% C 2s, 23% C 2p"], [26.9, 38.7, 2, "68% C 2s, 22% C 2p"], [55.3, 65.3, 4, "99% Rh 4p", "DFT's"], [56.2, 64.7, 2, "97% Rh 4p", "DFT's"], [88.9, 43.8, 2, "96% Rh 4s", "DFT's"], [279.6, 435.5, 24, "99% C 1s", "DFT's"]], "BEB_cross_section_Å²": {"8 eV": 0.64, "10 eV": 2.39, "12 eV": 4.54, "15 eV": 9.0, "20 eV": 18.0, "30 eV": 30.5, "50 eV": 40.0, "70 eV": 41.7, "100 eV": 40.2, "200 eV": 31.6, "500 eV": 18.4, "1000 eV": 11.1}, "its_peak": {"eV": 70, "Å²": 41.7}, "BEB_rate_coefficient_for_Maxwellian_electrons_m³_per_s": {"kT = 2 eV": 2.9e-15, "kT = 3 eV": 1.5e-14, "kT = 5 eV": 7.4e-14, "kT = 10 eV": 3.3e-13}, "agreement": "Its first level, at 6.33 eV, is within 1% of ωB97M-V's vertical ionisation energy. Its peak is 19% above that on Hartree–Fock's levels, and its rate at kT = 3 eV is 47% above theirs."}, "in_ωB97M-V": {"dipole_moment_D": 2.04, "mean_polarisability_Å³": 26.1}, "atoms_in_ωB97X-D3(BJ)_Å": "Rh 0.000 0.000 0.000; C -0.537 2.485 2.222; C -0.070 2.087 0.852; C 1.322 1.750 0.531; C 2.438 1.767 1.533; C 1.419 1.487 -0.846; C 2.651 1.201 -1.651; C 0.054 1.530 -1.371; C -0.316 1.382 -2.817; C -0.834 2.035 -0.325; C -2.276 2.400 -0.512; H -0.122 1.820 2.995; H -0.217 3.512 2.466; H -1.633 2.445 2.300; H 2.139 1.278 2.473; H 3.328 1.245 1.153; H 2.732 2.801 1.781; H 2.461 0.424 -2.406; H 3.473 0.847 -1.013; H 2.999 2.105 -2.179; H -1.359 1.054 -2.928; H -0.204 2.343 -3.347; H 0.327 0.643 -3.318; H -2.779 1.701 -1.196; H -2.822 2.379 0.442; H -2.377 3.415 -0.935; C 0.091 -1.801 -1.002; C -1.271 -1.471 -0.689; H 0.462 -1.728 -2.031; H 0.589 -2.584 -0.413; H -1.961 -1.140 -1.475; H -1.769 -2.014 0.127", "run_times": ["ωB97X-D3(BJ) relaxations of a neutral species, with its vibrations, and its single points in four functionals and with spin–orbit coupling, and its ions at that structure, its Hartree–Fock orbitals and its dipole in small fields, in PySCF (32 atoms): 3,374 s on 16 vCPUs (AMD EPYC).", "ωB97X-D3(BJ) single points of a neutral and its cation, with the neutral's Hartree–Fock orbitals and G0W0 levels, in PySCF (32 atoms): 413 s on 16 vCPUs (AMD EPYC)."]}